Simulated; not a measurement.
{"formula": "Cs3La(N3)6", "space_group": "P-1", "property": "effective masses", "method": {"name": "r²SCAN without spin–orbit coupling or phonons, as the bare bands' conductivity masses, averaged over each edge's carriers at 300 K", "program": "The DFT code and BoltzTraP2 26.3.1"}, "notes": ["A carrier's mass is the harmonic mean over directions.", "The distance to the next band is the least at one k-point, among the states within 0.1 eV of the edge.", "A density-of-states mass gives the effective density of states at 300 K, and can lie under the conductivity mass where a band isn't parabolic.", "Values are capped at 50 mₑ. A heavier mass is only rough, and the interpolation's noise can make it far too light.", "Coordinates of k are in the reciprocal axes of the conventional cell.", "The remaining notes are on the crystal's structure and ground state.", "r²SCAN makes azides too stable beside N₂. So an azide can seem stable though the real one would release energy by giving off N₂.", "The gap in r²SCAN is typically 20 to 30% too narrow, by our tests."], "caution": "Some of these results are doubtful; see the notes after them.", "structure": {"cell": {"a": 9.359, "b": 9.446, "c": 10.17, "alpha": 99.76, "beta": 110, "gamma": 102.03}, "sites": [["Cs", "2i", 0.186, 0.4104, 0.1666], ["Cs", "2i", 0.2315, 0.9661, 0.3871], ["Cs", "2i", 0.2756, 0.5987, 0.6345], ["La", "2i", 0.318, 0.1094, 0.8789], ["N", "1a", 0, 0, 0], ["N", "1e", 0.5, 0.5, 0], ["N", "2i", 0.0029, 0.8202, 0.6167], ["N", "2i", 0.0154, 0.6055, 0.323], ["N", "2i", 0.0563, 0.3335, 0.7552], ["N", "2i", 0.0523, 0.9744, 0.9119], ["N", "2i", 0.1069, 0.2795, 0.4068], ["N", "2i", 0.1133, 0.9228, 0.6396], ["N", "2i", 0.1237, 0.269, 0.8338], ["N", "2i", 0.1991, 0.7056, 0.0365], ["N", "2i", 0.28, 0.7821, 0.9968], ["N", "2i", 0.3646, 0.8606, 0.9566], ["N", "2i", 0.3597, 0.1474, 0.1629], ["N", "2i", 0.3882, 0.2685, 0.7141], ["N", "2i", 0.4475, 0.0838, 0.2206], ["N", "2i", 0.4651, 0.9796, 0.7208], ["N", "2i", 0.4584, 0.7121, 0.4265], ["N", "2i", 0.4661, 0.2779, 0.6444], ["N", "2i", 0.4764, 0.3914, 0.0397]], "relaxed_in": "r²SCAN", "starting_structure": "a measured one from the Crystallography Open Database"}, "values": {"electron_mass_mₑ": 35, "electron_masses_by_direction_mₑ": {"at 11° from [1−10]": 21, "at 8° from [11−1]": 40, "at 10° from [111]": "over 50"}, "electron_density_of_states_mass_mₑ": 16, "effective_density_of_conduction_states_at_300_K_per_cm3": 1.6e+21, "conduction_bottom_at": "zone-boundary point k = (0, 0, 0.5)", "distance_to_the_next_conduction_band_eV": 0.0, "hole_mass_mₑ": 16, "hole_masses_by_direction_mₑ": {"at 13° from the normal to the bc plane": 7.7, "at 15° from b": 23, "at 18° from the normal to the ab plane": "over 50"}, "hole_density_of_states_mass_mₑ": 10, "effective_density_of_valence_states_at_300_K_per_cm3": 8.3e+20, "valence_top_at": "near k = (0.09, −0.15, 0.12)", "distance_to_the_next_valence_band_eV": 0.01}, "ground_state": {"method": "r²SCAN", "program": "dft", "energy_above_hull_meV_per_atom": 90, "magnetic_order": "none"}, "notes_on_the_results": {"notes": ["Electrons, whose edge lies at the zone-boundary point k = (0, 0, 0.5): 21.2 mₑ at 11° from [1−10], 40.0 at 8° from [11−1] and 73 at 10° from [111], with a harmonic mean of 34.9. Their density-of-states mass, with all bands and valleys, is 15.8 mₑ. At the edge's own wavevector, the next band lies 0.05 eV higher. Among the states within 0.1 eV of the edge, that vertical distance falls to zero.", "The valence band comes within 0.02 eV of its top at the zone-boundary point k = (0, 0, 0.5) too.", "Holes, whose edge lies at a point near k = (0.09, −0.15, 0.12): 7.70 mₑ at 13° from the normal to the bc plane, 23.2 at 15° from b and 54 at 18° from the normal to the ab plane, with a harmonic mean of 15.7. Their band comes within 0.02 eV of that edge at the zone-boundary point k = (0, 0, 0.5), where the gap counts as direct. Their density-of-states mass, with all bands and valleys, is 10.3 mₑ. At the edge's own wavevector, the next band lies 0.10 eV lower. Among the states within 0.1 eV of the edge, that vertical distance falls to about 0.01 eV.", "HSE06 puts the conduction bottom at zone-boundary point k = (0, 0.5, 0), so the electrons' masses may differ from these."], "on_the_method": {"known_error": "We have no test on bands as narrow as its electrons' and holes', whose masses depend strongly on the functional, and whose real carriers often hop as small polarons."}}, "run_times": {"this_property": ["r²SCAN single point with band energies, 5 runs (44 atoms, 18 k-points): from 14 s (bands at 2 k-points) to 2.0 min (bands at 320 k-points) on 16 vCPUs (AMD EPYC), summing to 6.3 min.", "BoltzTraP2, band interpolation and Boltzmann transport (44 atoms, 29 bands, 240 irreducible k-points): 6 s on 4 vCPUs (Intel Xeon).", "Together these used 1.7 vCPU-hours."]}}